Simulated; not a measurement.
{"formula": "MgH4S2I2", "space_group": "Cmm2", "property": "spin–orbit splittings at the band edges", "method": {"name": "r²SCAN with spin–orbit coupling", "program": "dft", "known_error": "In our tests on 11 semiconductors with no atom heavier than tellurium, r²SCAN's split-off energies were typically 5% under the measured ones (in Carrier and Wei, arXiv:cond-mat/0403409), while its gaps are usually too narrow, and its spin splittings have had only one test against measurement (Sakano et al., arXiv:1205.3005)."}, "notes": ["The bands, and so the gap, were made self-consistent with spin–orbit coupling, with no atom moved.", "Coordinates of k are in the reciprocal axes of the conventional cell.", "The remaining notes are on the crystal's structure and ground state.", "The gap in r²SCAN+rVV10 is typically 20 to 30% too narrow, by our tests.", "With spin–orbit coupling a gap in r²SCAN+rVV10 is usually too narrow, so it needn't be nearer the real one than the gap without."], "values": {"r²SCAN_gap_without_the_coupling_eV": 4.27, "r²SCAN_gap_with_the_coupling_eV": 4.1, "valence_top_at": "Γ", "conduction_bottom_at": "near k = (0, 0.83, 0.5)", "valence_spin_splitting_meV": 0, "valence_spin_splitting_coefficient_α_eV_Å": "under 0.05", "conduction_spin_splitting_meV": 9}, "structure": {"cell": {"a": 9.049, "b": 10.057, "c": 4.113}, "sites": [["Mg", "2a", 0, 0, 0], ["H", "8f", 0.1732, 0.4024, 0.1466], ["S", "4d", 0.2891, 0, 0.9356], ["I", "4e", 0, 0.2041, 0.4909]], "relaxed_in": "r²SCAN+rVV10", "starting_structure": "a guess, made by putting other elements into another crystal's structure, and relaxing or resizing it with learned potentials"}, "ground_state": {"method": "r²SCAN+rVV10", "program": "dft", "energy_above_hull_meV_per_atom": 0, "magnetic_order": "none"}, "notes_on_the_results": {"notes": ["Without the coupling, neither edge is a threefold level that lies clear of the other bands, so no split-off energy is given.", "Spins at the valence edge: the band's two branches lie within 1 meV of each other. Near Γ they have no splitting that is linear in k, or one with a coefficient under 0.05 eV Å. The fit gives about 0.046, which is too small to be resolved here.", "Spins at the conduction edge: the band's two branches lie 9.5 meV apart. The edge lies 0.104 Å⁻¹ from the zone-boundary point k = (0, 1, 0.5), where time reversal makes them meet, and 34 meV lower than the band there. That is more than the splitting, so the edge has been moved by something else, and no linear coefficient describes it. Close to that point the band's branches part by 2αk, with α of 0.54 eV Å along [0 1 0], 0.06 along [1 0 0], and next to nothing at right angles to both, which doesn't count as the edge's.", "The remaining notes are on the crystal's structure and ground state.", "The crystal's relaxation began in space group P1 with 9 atoms in the primitive cell, and ended within 0.03 Å of the higher symmetry of space group Cmm2."]}, "run_times": {"this_property": ["r²SCAN single point (9 atoms, 54 k-points): 7 s on 4 vCPUs (AMD EPYC).", "r²SCAN single point (9 atoms, 192 k-points): 8 s on 16 vCPUs (AMD EPYC).", "r²SCAN single point with band energies (9 atoms, 54 k-points, bands at 187 k-points): 7 s on 16 vCPUs (AMD EPYC).", "r²SCAN single point with band energies, 2 runs (9 atoms, 54 k-points): 10 s (bands at 36 k-points) and 12 s (bands at 30 k-points) on 4 vCPUs (AMD EPYC).", "r²SCAN+SOC single point with band energies (9 atoms, 54 k-points, with a search for the band edges over many further k-points): 21 s on 16 vCPUs (AMD EPYC).", "Together these used 12 vCPU-minutes."]}}